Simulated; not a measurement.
{"formula": "Zn3V2TeO10", "space_group": "P2_1/c", "property": "electric field gradients and quadrupole couplings", "method": {"name": "r²SCAN", "program": "dft", "known_error": "In our tests on 74 crystals, 83 quadrupole couplings of various elements lay typically 10% from the measured ones, and within 25% four times in five, though small ones can be far off."}, "notes": ["The gradients are for atoms at rest. Vzz is the tensor's principal value of largest size. A coupling is the size of eQVzz/h, for the isotope's tabulated quadrupole moment Q (Stone, IAEA, INDC(NDS)-0833, 2021). A site's number counts its element's sites in the structure's order.", "Spin–orbit coupling is left out, which can move the gradients at and beside Te. In our tests it moved some heavy elements' by next to nothing, and Bi's in Bi₂Se₃ by over half.", "The remaining notes are on the crystal's structure and ground state.", "In our tests on thirteen oxides of pentavalent V, the gap in r²SCAN was from 13% narrower than the measured one to 30% wider, and more often wider."], "caution": "Some of these results are doubtful; see the notes after them.", "values": {"sites": {"Zn1": {"Vzz_1e21_V_per_m2": -4.1, "asymmetry": 0.52, "isotope": "67Zn", "quadrupole_coupling_size_MHz": 12.1, "highest_NQR_line_MHz": 3.46}, "Zn2": {"Vzz_1e21_V_per_m2": 3.58, "asymmetry": 0.6, "isotope": "67Zn", "quadrupole_coupling_size_MHz": 10.6, "highest_NQR_line_MHz": 2.99}, "Zn3": {"Vzz_1e21_V_per_m2": -4.19, "asymmetry": 0.26, "isotope": "67Zn", "quadrupole_coupling_size_MHz": 12.4, "highest_NQR_line_MHz": 3.66}, "V1": {"Vzz_1e21_V_per_m2": 4.29, "asymmetry": 0.44, "Vzz_axis": "along c", "isotope": "51V", "quadrupole_coupling_size_MHz": 5.4, "highest_NQR_line_MHz": 1.13}, "V2": {"Vzz_1e21_V_per_m2": 3.73, "asymmetry": 0.54, "Vzz_axis": "towards a neighbouring O", "isotope": "51V", "quadrupole_coupling_size_MHz": 4.69, "highest_NQR_line_MHz": 0.975}, "Te": {"Vzz_1e21_V_per_m2": -49.8, "asymmetry": 0.31}, "O1": {"Vzz_1e21_V_per_m2": 10.2, "asymmetry": 0.99, "isotope": "17O", "quadrupole_coupling_size_MHz": 6.29, "highest_NQR_line_MHz": 1.67}, "O2": {"Vzz_1e21_V_per_m2": 5.09, "asymmetry": 0.76, "isotope": "17O", "quadrupole_coupling_size_MHz": 3.15, "highest_NQR_line_MHz": 0.867}, "O3": {"Vzz_1e21_V_per_m2": -2.64, "asymmetry": 0.89, "isotope": "17O", "quadrupole_coupling_size_MHz": 1.63, "highest_NQR_line_MHz": 0.44}, "O4": {"Vzz_1e21_V_per_m2": 4.04, "asymmetry": 0.65, "isotope": "17O", "quadrupole_coupling_size_MHz": 2.5, "highest_NQR_line_MHz": 0.7}, "O5": {"Vzz_1e21_V_per_m2": -3.69, "asymmetry": 0.7, "isotope": "17O", "quadrupole_coupling_size_MHz": 2.29, "highest_NQR_line_MHz": 0.635}, "O6": {"Vzz_1e21_V_per_m2": -3.33, "asymmetry": 0.84, "isotope": "17O", "quadrupole_coupling_size_MHz": 2.06, "highest_NQR_line_MHz": 0.561}, "O7": {"Vzz_1e21_V_per_m2": 3.39, "asymmetry": 0.47, "isotope": "17O", "quadrupole_coupling_size_MHz": 2.1, "highest_NQR_line_MHz": 0.604}, "O8": {"Vzz_1e21_V_per_m2": 10.4, "asymmetry": 0.92, "isotope": "17O", "quadrupole_coupling_size_MHz": 6.43, "highest_NQR_line_MHz": 1.72}, "O9": {"Vzz_1e21_V_per_m2": -3.65, "asymmetry": 0.51, "isotope": "17O", "quadrupole_coupling_size_MHz": 2.26, "highest_NQR_line_MHz": 0.647}, "O10": {"Vzz_1e21_V_per_m2": 5.24, "asymmetry": 0.84, "isotope": "17O", "quadrupole_coupling_size_MHz": 3.24, "highest_NQR_line_MHz": 0.881}}}, "structure": {"cell": {"a": 5.247, "b": 30.438, "c": 5.499, "beta": 98.67}, "sites": [["Zn", "4e", 0.0793, 0.2267, 0.2163], ["Zn", "4e", 0.1933, 0.0581, 0.3541], ["Zn", "4e", 0.2776, 0.6297, 0.2309], ["V", "4e", 0.2533, 0.5551, 0.7808], ["V", "4e", 0.4273, 0.7055, 0.7702], ["Te", "4e", 0.1724, 0.1311, 0.9272], ["O", "4e", 0.0146, 0.1641, 0.1588], ["O", "4e", 0.105, 0.5848, 0.5147], ["O", "4e", 0.1162, 0.5789, 0.0171], ["O", "4e", 0.1848, 0.5018, 0.7608], ["O", "4e", 0.1851, 0.7397, 0.6426], ["O", "4e", 0.3023, 0.2309, 0.5665], ["O", "4e", 0.3154, 0.6683, 0.9473], ["O", "4e", 0.3858, 0.0996, 0.1724], ["O", "4e", 0.4283, 0.0646, 0.6703], ["O", "4e", 0.4695, 0.1761, 0.9772]], "relaxed_in": "r²SCAN", "starting_structure": "a calculated one from the Materials Project"}, "ground_state": {"method": "r²SCAN", "program": "dft", "energy_above_hull_meV_per_atom": 0, "magnetic_order": "none"}, "notes_on_the_results": {"notes": ["By Löwdin's projections, V1's d orbitals hold 3.25 electrons, and dxy + dx²−y² − (dxz + dyz)/2 − dz² is +0.13, with z along the axis of Vzz; V2's d orbitals hold 3.24 electrons, and dxy + dx²−y² − (dxz + dyz)/2 − dz² is +0.11, with z along the axis of Vzz. These counts move charge from anions to cations, so they compare only between sites with like neighbours, and to about 0.03 electron. A positive imbalance makes Vzz more positive, but uneven p orbitals, which aren't counted, often outweigh it.", "Where the asymmetry is near 1, Vzz's sign and axis say little."]}, "run_times": {"this_property": ["r²SCAN single point with electric field gradients (64 atoms, 48 k-points): 89 s on 16 vCPUs (AMD EPYC).", "r²SCAN single point (64 atoms, 48 k-points): 97 s on 16 vCPUs (AMD EPYC).", "Together these used 50 vCPU-minutes."]}}